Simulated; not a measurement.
{"formula": "Cs2CrSe2S", "space_group": "C2/c", "property": "Bader charges", "method": {"name": "r²SCAN+rVV10, with Bader's analysis of the density", "program": "our DFT code", "known_error": "In our tests on over 100 crystals, our DFT code's and VASP's mean charges of an element differed by 0.01 e in the median, and by about 0.3 e at most, in perchlorates, where our DFT code's match a calculation with all the electrons."}, "notes": ["A Bader charge is not an oxidation state: in a salt it's usually smaller, and in an alloy it also counts how the atoms share the space.", "Our own script averages the atoms' charges, and gives any maximum of the density on a bond between two like atoms of a non-metal or metalloid to those atoms.", "The remaining notes are on the crystal's structure and ground state.", "Without a U, the gap in r²SCAN+rVV10 of a compound with moments on an open d shell can be several times too narrow.", "r²SCAN+rVV10 can choose the wrong magnetic order, or give one to a crystal that really has none."], "structure": {"cell": {"a": 12.772, "b": 8.946, "c": 6.853, "beta": 95.83}, "sites": [["Cs", "8f", 0.1519, 0.149, 0.1966], ["Cr", "4e", 0, 0.577, 0.25], ["Se", "8f", 0.1239, 0.4643, 0.4876], ["S", "4e", 0, 0.8204, 0.25]], "relaxed_in": "r²SCAN+rVV10", "starting_structure": "a calculated one, made by putting other elements into a structure from the Materials Project or the Crystallography Open Database and relaxing it with the learned potential PET-OMat"}, "values": {"mean_charges_e": {"Cs": 0.79, "Cr": 1.3, "Se": -0.91, "S": -1.05}, "mean_basin_volumes_Å3": {"Cs": 38.4, "Cr": 10.9, "Se": 34.5, "S": 38.2}}, "ground_state": {"method": "r²SCAN+rVV10", "program": "our DFT code", "energy_above_hull_meV_per_atom": 74, "magnetic_order": "ferromagnetic"}, "run_times": {"this_property": ["Our DFT code, r²SCAN+rVV10 single point with Bader charges (12 atoms, 120 k-points, spin-polarised): 21 s on 16 vCPUs (AMD EPYC)."]}}